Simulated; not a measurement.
{"formula": "Lu2Si2O7", "space_group": "C2/m", "property": "point defect", "of": {"defect": "interstitial H"}, "method": {"name": "HSE06 supercell at one k-point, with the atoms relaxed from where r²SCAN left them after a search in PBEsol, and corrected for its size, with r²SCAN's changes of energy in a larger supercell of 132 atoms", "program": "VASP 6.6.1, with our DFT code for the band gap and the permittivities, and pydefect 0.10.1 for the correction", "known_error": "Hydrogen's levels were 0.09 eV from measured ones on average in eight semiconductors, though in wide gaps it came out deep where a shallow state is also seen; those tests had no larger supercell and no relaxation in the hybrid."}, "notes": ["Charges from +1 to −1 were calculated, in a supercell of 66 atoms whose images lie 9.5 Å apart. There, at one mean-value k-point, away from Γ, VASP relaxed 21 defect structures with PBEsol, and then, with r²SCAN, the best at each charge that the defect held. A relaxation stops, often at its first step in the second functional, once it is predicted to gain under 4 meV more in the first or 8 meV in the second, and that gain is counted. One that runs out of steps may have up to 50 meV left. The size correction (after Kumagai and Oba) uses a static permittivity of 7.8 to 9.3 by axis.", "Only its likeliest places were calculated, so a lower one may have been missed. Only the nearest neighbours are listed, so longer bonds may be left out.", "The remaining notes are on the crystal's structure and ground state.", "The gap in r²SCAN is typically 20 to 30% too narrow, by our tests."], "caution": "Some of these results are doubtful; see the notes after them.", "structure": {"cell": {"a": 6.758, "b": 8.831, "c": 4.727, "beta": 102.09}, "sites": [["Lu", "4g", 0, 0.3076, 0], ["Si", "4i", 0.22, 0, 0.4113], ["O", "2c", 0, 0, 0.5], ["O", "4i", 0.3846, 0, 0.7153], ["O", "8j", 0.2362, 0.1515, 0.2197]], "relaxed_in": "r²SCAN", "starting_structure": "a measured one from the Crystallography Open Database"}, "values": {"host_band_gap_eV": 6.54, "stable_charges": [1, -1], "transition_levels": [{"charges": "+1/-1", "above_valence_band_eV": 4.36, "below_conduction_band_eV": 2.18}]}, "ground_state": {"method": "r²SCAN", "program": "our DFT code", "energy_above_hull_meV_per_atom": 0, "magnetic_order": "none"}, "notes_on_the_results": {"notes": ["VASP then relaxed the perfect cell and three of the defect's structures in HSE06, on the same lattice. The perfect cell's atoms moved by up to 0.01 Å, which gained 0.01 eV, and the defect's structures were given the same moves beforehand. The valence-band top is the perfect cell's highest level, moved by r²SCAN's step from its k-point to the true top, and the gap of 6.5 eV is HSE06's by our DFT code.", "With r²SCAN, VASP also relaxed the states that are stable or nearly so in a larger supercell, of 132 atoms whose images lie 12.6 Å apart, and corrected them likewise. That changed their energies by −0.02 eV at +1, −0.01 eV at 0 and −0.08 eV at −1. HSE06 wasn't run in that cell, and its energies at those charges are given the same changes.", "As the Fermi level rises through the gap, the defect's charge goes from +1 to −1. (+1/−1) lies 4.36 eV above the valence-band top and 2.18 eV below the conduction-band bottom. It takes more than one electron at once (negative U), and there the charge 0 lies 1.12 eV higher.", "Counting from the valence-band top, the study from r²SCAN's energies, in the same gap, has (+1/−1) at 4.21 eV.", "At a charge of +1, it has 1 O at 1.06 Å. At a charge of −1, it has 2 Lu at 2.16 Å and 5 O at 2.48 to 2.53 Å.", "The defect's own relaxation in HSE06 gained 0.02 eV at +1, 0.01 eV at 0 and 0.01 eV at −1.", "From H₂ gas at 1000 K and 1 bar, whatever else that would form, H⁺ costs −2.13 eV with the Fermi level at the valence-band top.", "HSE06 often makes so wide a gap too narrow, by a few tenths of an eV or, in the widest, by over 2 eV, so levels may lie further from one edge or both than is given, and one just inside the true gap may be missed."]}, "run_times": {"this_property": ["Our DFT code, r²SCAN single point (11 atoms, 75 k-points): 6 s on 4 vCPUs (Intel Xeon 6975P-C).", "Our DFT code, HSE06 single point with band energies (11 atoms, 36 k-points, bands at 4 k-points): 41 s on 16 vCPUs (AMD EPYC).", "Our DFT code, r²SCAN single point with band energies (11 atoms, 144 k-points, bands at 4 k-points): 12 s on 4 vCPUs (AMD EPYC).", "Our DFT code, r²SCAN DFPT Γ-point phonons, permittivity and Born charges with their ground state (11 atoms, 75 k-points, further k-points of its own for the field's response): 27 s on 16 vCPUs (AMD EPYC).", "pydefect, finite-size charge corrections, 25 runs: 2 to 3 s each on 4 vCPUs, summing to 58 s.", "Its runs, timed or not, include those on the perfect crystal, and the semilocal search for the defect's structures."]}}